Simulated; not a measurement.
{"fragment": "AlClI3", "formula": "AlClI3", "face": "θ-CuAl₂(001)", "about": "Part of a network of reactions for the thermal atomic layer deposition of CuAl2 on itself. The slab was cut from the crystal at rev-vdW-DF2's lattice (a = 6.044, c = 4.870 Å), and is 7.1 Å thick, with its lowest 55% of atoms held and Al outermost. In rev-vdW-DF2 it had the lowest surface energy of 29 endings of 9 low-index faces that aren't polar, each in its smallest cell, at chemical potentials midway between those of the film's equilibria with its two neighbouring solids. In rev-vdW-DF2's tests of this slab with Cl, CO and an adatom, a finer k-mesh than the energies' moved an energy of adsorption by up to 0.07 eV (5.8%), a wider cell (where the site was the same) by 0.02 eV (1.8%), and more held layers by 0.10 eV (8.0%), where the percentages are of those energies' mean size. The film is taken to be this form of the crystal, though it may grow in another, or be amorphous.", "method": "Plane-wave PAW DFT. rev-vdW-DF2 made the structures and vibrations, from starts that learned potentials proposed, and r²SCAN+rVV10, optB88-vdW and RPBE are single points on those structures. optB88-vdW is close kin to rev-vdW-DF2, so their agreement shows little, and RPBE has no dispersion, so it binds large fragments too weakly. A star marks what is adsorbed. Each fragment is alone in its cell on a clean face, where a film that grows is crowded and rough. Energies are electronic, with no zero-point energy unless they say so. The slab is Al64Cu24, with its lowest 48 atoms held, in a cell of 1.46 nm² by 27.5 Å, with a dipole correction. Its k-mesh is 3×3 for structures and 3×3 for energies, which are extrapolated from a Gaussian smearing of 0.2 eV. Each energy had a search for lower electronic states. rev-vdW-DF2's also tested for a magnet, and the other methods have spin only where it found one. Free molecules and solids were relaxed in rev-vdW-DF2 too, in cells and meshes of their own, and each method has one cutoff for them and the slab. Atoms count as bonded within 1.22 times the sum of their covalent radii plus 0.1 Å, and hollows of different stacking aren't told apart. Wavenumbers are with the slab held still, so by the reduced mass the stretch of a bond to one of its atoms is too low, by up to about half where that atom is much the lighter.", "search": "The learned potential PET-MAD relaxed 112 starts, which were made by docking it at random sites. It then tried 96 changes to the lowest. Another learned potential relaxed 144 more starts. DFT relaxed 5 of the proposed structures.", "known_errors": ["Against 9 binding energies of H, O and small molecules on Ru, Rh and Ir, derived from measurements, the mean absolute error was 0.33 eV (29% of the mean size) in rev-vdW-DF2, 0.49 (43%) in r²SCAN+rVV10, 0.33 (29%) in optB88-vdW and 0.29 (25%) in RPBE. In rev-vdW-DF2, all of them were too strong. RPBE's error is mostly that of NH₃ and two alkanes, which it binds too weakly or not at all. In rev-vdW-DF2, 7 differences between them of over 0.2 eV (0.61 on average) were 25% off, and 100% had the right sign. So rev-vdW-DF2 missed our pass mark (0.2 eV and 25%, with differences under 50% off and 85% right in sign). Trends between faces are barely tested. No measured case had a halogen, a precursor or a large ligand, or was on Mo or a compound.", "In all 26 whole reactions that were checked against tabulated enthalpies (of metal halides, carbonyls and RuO₄), all four methods put the way from the gaseous precursor to the film too far uphill, by a mean 1.6 to 1.9 eV a molecule (47% to 57% of the mean size). Their spread doesn't show this error, and how it's shared among the steps is unknown.", "A random 75 early fragments were searched again, about three times as hard and from another seed. In rev-vdW-DF2 that found a state over 0.1 eV lower (3% of a mean formation energy) in 6 of them, by at most 0.8 eV. The larger ones among them had had about 50 to 65 starts on PET-MAD, where later ones have 112."], "first_starts_that_became_something_else_on_PET-MAD": {"AlClI2* + I*": 64, "AlI3* + Cl*": 5, "AlClI* + 2 I*": 4}, "formation_energy_eV": {"reaction": "Al(solid) + HCl(g) + 3 HI(g) → AlClI3* + 2 H2(g)", "rev-vdW-DF2": -6.33, "r²SCAN+rVV10": -6.51, "optB88-vdW": -6.71, "RPBE": -4.96, "range": "1.75 eV, 29% of their mean size (0.38 eV without RPBE)", "signs": "agree"}, "in_rev-vdW-DF2": {"bonded": "Al to 1 Al; Cl to 1 Al; I to 1 Al (×2)", "bonds_to_the_slab_Å": {"Al1–Al(s)": [2.62], "Cl2–Al(s)": [2.3], "I4–Al(s)": [2.67], "I5–Al(s)": [2.8]}, "own_bonds_Å": {"Al1–Cl2": 2.44, "Al1–I3": 2.53, "Al1–I4": 3.12, "Al1–I5": 2.74}, "bader_charge_e": -1.64, "bader_charges_e": {"Al1": 1.3, "Cl2": -0.88, "I3": -0.69, "I4": -0.67, "I5": -0.7}, "work_function_eV": {"clean": 4.06, "with_it": 4.86}, "largest_move_of_a_slab_atom_Å": 0.21, "poses_and_their_eV_above_it_on_the_structures_mesh": [["Al to 1 Al; Cl to 1 Al; I to 1 Al (×2)", 0.0], ["I to 1 Al (×3)", 0.16]], "structure_Å": "Al1 0.00 0.00 2.64; Cl2 1.96 1.44 2.46; I3 -0.87 1.02 4.79; I4 -2.20 -2.21 2.75; I5 1.72 -2.12 2.91; Al(s) -0.68 0.31 0.12; Al(s) 2.39 1.38 0.20; Al(s) -1.72 -2.74 0.17; Al(s) 1.36 -1.72 0.16"}, "doubts": ["Some of these results are doubtful; see the notes after them."], "notes_on_the_results": {"doubts": ["In DFT 3 of its 5 starts didn't stay whole, and the lowest of those became AlClI2* + I*, so this minimum may be a high and short-lived one, whose energy is no guide to how strongly the face binds it."]}, "run_times": ["a search for a fragment's poses with the learned potential PET-MAD (93 atoms): 613 s on 16 vCPUs (AMD EPYC).", "relaxations with a learned potential, and not DFT (93 atoms): 17 s on one shared H100.", "rev-vdW-DF2 relaxation of a slab, 6 runs (88 to 93 atoms): 45 to 597 s each on 16 vCPUs (AMD EPYC).", "rev-vdW-DF2 single point on a slab, with a search for lower electronic states, 3 runs (88 to 93 atoms): 40 to 343 s each on 16 vCPUs (AMD EPYC).", "r²SCAN+rVV10 single point on a slab, with a search for lower electronic states, 2 runs (88 to 93 atoms): 124 to 212 s each on 16 vCPUs (AMD EPYC).", "optB88-vdW single point on a slab, with a search for lower electronic states, 2 runs (88 to 93 atoms): 56 to 97 s each on 16 vCPUs (AMD EPYC).", "RPBE single point on a slab, with a search for lower electronic states, 2 runs (88 to 93 atoms): 32 to 48 s each on 16 vCPUs (AMD EPYC).", "rev-vdW-DF2 force constants of an adsorbate by finite differences in the DFT code (93 atoms): 917 s on 16 vCPUs (AMD EPYC)."]}